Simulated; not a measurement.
{"formula": "Sr6Y2Ga4O15", "space_group": "C2", "property": "point defect", "of": {"defect": "Li on Sr's site", "site": ["Sr", "2a", 0, 0, 0]}, "method": {"name": "DD-RSH-CAM supercell at one k-point, with the atoms held where r²SCAN left them after a search in PBEsol, and corrected for its size", "program": "VASP 6.6.1, with our DFT code for the band gap and the permittivities, and pydefect 0.10.1 for the correction", "known_error": "Four deep acceptors' levels were 0.4 to 1.2 eV deeper than measured."}, "notes": ["VASP then ran DD-RSH-CAM on four of the defect's structures and on the perfect cell, with the atoms held. Those are the states that were stable in r²SCAN or might become so, and the hybrid hasn't tested any other charge. The valence-band top is the perfect cell's highest level, moved by r²SCAN's step from its k-point to the true top, and the gap of 6.9 eV is DD-RSH-CAM's by our DFT code. DD-RSH-CAM's share of exact exchange falls from 100% at short range to 29% at long range, which is the inverse of the crystal's electronic permittivity, and is half way between at 0.3 Å.", "This Li has no valence electron left to give once the defect's charge is −1, so at +1 the further holes are on the host's atoms. Only the nearest neighbours are listed, so longer bonds may be left out.", "The remaining notes are on the crystal's structure and ground state.", "The gap in r²SCAN is typically 20 to 30% too narrow, by our tests."], "caution": "Some of these results are doubtful; see the notes after them.", "structure": {"cell": {"a": 17.705, "b": 5.808, "c": 7.825, "beta": 90.61}, "sites": [["Sr", "2a", 0, 0, 0], ["Sr", "2b", 0, 0.9406, 0.5], ["Sr", "4c", 0.1581, 0.5839, 0.97], ["Sr", "4c", 0.1764, 0.562, 0.503], ["Y", "4c", 0.1569, 0.0553, 0.2458], ["Ga", "4c", 0.0124, 0.51, 0.2348], ["Ga", "4c", 0.1898, 0.0695, 0.7585], ["O", "2a", 0, 0.5402, 0], ["O", "4c", 0.0404, 0.2116, 0.2696], ["O", "4c", 0.0738, 0.6372, 0.6862], ["O", "4c", 0.0919, 0.718, 0.2659], ["O", "4c", 0.1356, 0.0378, 0.9558], ["O", "4c", 0.1631, 0.0563, 0.5302], ["O", "4c", 0.2331, 0.3515, 0.2222], ["O", "4c", 0.2378, 0.3517, 0.7705]], "relaxed_in": "r²SCAN", "starting_structure": "a guess, made by putting other elements into another crystal's structure, and relaxing or resizing it with learned potentials"}, "values": {"host_band_gap_eV": 6.9, "stable_charges": [1, 0, -1], "further_charges_may_be_stable": true, "transition_levels": [{"charges": "+1/0", "above_valence_band_eV": 1.45, "below_conduction_band_eV": 5.45}, {"charges": "0/-1", "above_valence_band_eV": 2.27, "below_conduction_band_eV": 4.63}]}, "ground_state": {"method": "r²SCAN", "program": "our DFT code", "energy_above_hull_meV_per_atom": 0, "magnetic_order": "none"}, "notes_on_the_results": {"notes": ["Charges from +1 to −1 were calculated, in a supercell of 81 atoms whose images lie 9.7 Å apart. There, at one mean-value k-point, away from Γ, VASP relaxed 13 defect structures with PBEsol, and then, with r²SCAN, the best at each charge that the defect held. A relaxation stops, often at its first step in the second functional, once it is predicted to gain under 4 meV more in the first or 8 meV in the second, and that gain is counted. One that runs out of steps may have up to 50 meV left. The size correction (after Kumagai and Oba) uses a static permittivity of 14 to 26 by axis. Of three sites it is on the one that is lowest at a charge of −1, by 0.03 and 0.67 eV in PBEsol. Its other charges were started only there, and on another site its levels may differ. Of the four sites that Sr has, only three were calculated.", "As the Fermi level rises through the gap, the defect's charge goes from +1 to 0, then −1. (+1/0) lies 1.45 eV above the valence-band top and 5.45 eV below the conduction-band bottom. (0/−1) lies 2.27 eV above the valence-band top and 4.63 eV below the conduction-band bottom.", "Counting from the valence-band top, the study from r²SCAN's energies, in HSE06's gap of 5.2 eV, has (0/−1) at 1.33 eV. That puts (0/−1) 3.90 eV below HSE06's conduction-band bottom. That study's energy at a charge of 0 isn't plain r²SCAN's, whose self-interaction tends to spread a carrier. The trapped hole's energy is taken from its orbital, as calculated in the same structure without that carrier.", "At a charge of −1, it has 4 O at 2.02 to 2.60 Å, where Sr had 5 O at 2.44 to 2.67 Å (of which 2 O are now 2.97 to 3.96 Å away), and lies 0.9 Å off the site. At a charge of 0, with one unpaired electron and 86% of the atoms' spin on one O, it has 4 O at 2.06 to 2.50 Å, where Sr had 5 O at 2.44 to 2.67 Å (of which 1 O is now 3.66 Å away), and lies 0.6 Å off the site. At a charge of +1, it has 4 O at 1.96 to 2.16 Å, where Sr had 5 O at 2.44 to 2.67 Å (of which 1 O is now 3.91 Å away), and lies 0.9 Å off the site, and 2 O atoms have moved 1.3 to 1.4 Å off their sites, and two O have formed a bond of 1.53 Å.", "At a charge of +1, DD-RSH-CAM leaves a force of 1.7 eV/Å, net of any in the perfect cell, on an atom, so that state might gain up to some tenths of an eV by relaxing. With self-interaction taken out, the study in r²SCAN traps a hole 1.33 eV from the valence-band top, at a charge of 0. Methods can differ by half an eV or more on such a carrier, even on one structure.", "No starting structure put a second hole into the first one's distortion, so a state with two may lie lower than any here, which would deepen its level or add one.", "In the study in r²SCAN, the last hole at a charge of +1 is bound hardly more deeply, if at all, than one that traps itself in the perfect crystal, which gains 1.14 eV with its self-interaction avoided. So it may belong or pass to the host, and that charge may not be stable. In our tests on nine oxides of Zn, Cd or main-group metals, DD-RSH-CAM's gap was always wider than the measured one, by 0.7 eV on average. So this gap may be too wide, and levels may lie nearer one edge or both than is given."]}, "run_times": {"this_property": ["Our DFT code, r²SCAN DFPT permittivity and Born charges with their ground state (27 atoms, 24 k-points, further k-points of its own for the field's response): 45 s on 16 vCPUs (Intel Xeon).", "Our DFT code, RPA@r²SCAN dielectric matrix at one q-point with its ground state (27 atoms, 3 k-points, 1,678 empty bands, 150 eV screening cutoff): 2.6 min on 16 vCPUs (Intel Xeon).", "Our DFT code, DD-RSH-CAM single point (27 atoms, 15 k-points): 2.4 min on 16 vCPUs (Intel Xeon).", "Our DFT code, DD-RSH-CAM's screened stand-in single point with band energies (27 atoms, 15 k-points, bands at 2 k-points): 2.9 min on 16 vCPUs (Intel Xeon).", "Our DFT code, r²SCAN single point (27 atoms, 24 k-points): 29 s on 4 vCPUs (AMD EPYC).", "Our DFT code, HSE06 single point with band energies (27 atoms, 15 k-points, bands at 2 k-points): 1.8 min on 16 vCPUs (AMD EPYC).", "Our DFT code, r²SCAN single point with band energies (27 atoms, 50 k-points, bands at 4 k-points): 13 s on 16 vCPUs (AMD EPYC).", "Our DFT code, r²SCAN DFPT Γ-point phonons, permittivity and Born charges with their ground state (27 atoms, 24 k-points, further k-points of its own for the field's response): 2.1 min on 16 vCPUs (AMD EPYC).", "pydefect, finite-size charge corrections, 29 runs: 2 to 5 s each on 4 vCPUs, summing to 83 s.", "Its runs, timed or not, include those on the perfect crystal, and the semilocal search for the defect's structures."]}}